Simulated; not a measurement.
{"formula": "SrScS2F", "space_group": "P4/mmm", "property": "band gap", "method": {"name": "HSE06, without phonons or spin–orbit coupling, but for the values that name the coupling", "program": "dft", "known_error": "In our tests on 150 semiconductors to which it gave 1 to 4 eV, HSE06 missed the measured gap by 0.3 eV on average, and was up to about 1 eV too narrow in ionic ones."}, "structure": {"cell": {"a": 5.049, "c": 4.056}, "sites": [["Sr", "1a", 0, 0, 0], ["Sc", "1d", 0.5, 0.5, 0.5], ["S", "2e", 0, 0.5, 0.5], ["F", "1c", 0.5, 0.5, 0]], "relaxed_in": "r²SCAN", "starting_structure": "a calculated one from the Alexandria database"}, "values": {"band_gap_eV": 2.21, "gap_type": "indirect", "valence_top_at": "A", "conduction_bottom_at": "Γ", "least_direct_gap_eV": 2.74, "least_direct_gap_at": "Γ", "band_gap_with_spin_orbit_eV": 2.21}, "ground_state": {"method": "r²SCAN", "program": "dft", "energy_above_hull_meV_per_atom": 60, "band_gap_eV": 1.58, "magnetic_order": "none"}, "notes_on_the_results": {"notes": ["Spin–orbit coupling doesn't change the gap in r²SCAN on this structure, and so is taken not to change HSE06's."]}, "run_times": {"this_property": ["HSE06 single point with band energies (5 atoms, 108 k-points, bands at 2 k-points): 8 s on 16 vCPUs (AMD EPYC).", "r²SCAN+SOC single point with band energies (5 atoms, 96 k-points, with a search for the band edges over many further k-points): 6 s on 16 vCPUs (AMD EPYC).", "Together these used 3.7 vCPU-minutes.", "Of these, the runs added for a study of the band edges with spin–orbit coupling (methods run: r²SCAN+SOC) used 96 vCPU-seconds.", "A calculation may also rest on runs that weren't added for it."]}}